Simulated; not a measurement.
{"material": "amorphous Al₂Ca₂O₅ on GaN", "family": "amorphous insulators on GaN and silicon carbide", "design": {"channel": "GaN", "host": "Al", "guest": "Ca", "share": 0.5, "nitrogen": 0}, "what": "one periodic stack of amorphous Al₂Ca₂O₅ and GaN(0001), with two interfaces", "formula": "Al28Ca28Ga120H18N120O79", "method": "Quenched from the melt with the learned potential PET-MAD, and partly relaxed in r²SCAN with the channel's inner planes held. The barriers use this stack's line-up, HSE06 edges for the channel, and dielectric-dependent PBE0 edges for the vibrating glass. The channel is two mirrored halves, whose backs are capped with hydrogen and face each other across a gap.", "check_against_measurements": {"summary": "Barriers for holes were compared with 18 photoemission values from three groups, mostly of simple oxides on GaN. A change of insulator within one group's values was 0.63 eV off, against 1.03 eV for predicting no change, but among the metal oxides alone it was hardly better than predicting no change. Barriers for electrons failed the same check (1.6 eV off, no better than no change), and oxynitrides, the interface's own dipole and the other properties are unchecked.", "properties": {"barrier for holes": {"bar": "missed, with an error in a change of 0.63 eV, where 0.5 was allowed and predicting no change gives 1.03", "least_change_taken_as_resolved": "0.65 eV"}}, "failed": {"barrier for electrons": "an error in a change of 1.63 eV, against a bar of 0.50 and 1.60 for predicting no change"}}, "known_limit": "Against 12 measured cases on GaN and SiC, ten of this method's conduction edges were within about 0.8 eV, as often high as low. MgO's was about 3 eV too low, and that of an oxide of Al and Ti 1.5 eV too high. So a change in the barrier for electrons between insulators was no better than predicting none.", "caveats": ["By our own rule, a cell is partly crystallised if its cations' strongest Bragg peak is over half a perfect crystal's. Glassy ones have 0.15 to 0.4 of it, and some lie between.", "The hybrid's gaps of these glasses can miss those of real films by about 2 eV either way. Silica's is 9.9 eV against a measured 8.9 (Afanas'ev and Stesmans, 2000), and MgO's barriers on GaN are 2.3 eV for holes and 0.1 for electrons, against a measured 1.2 and 2.8 (Supardan and colleagues, 2019)."], "against_photoemission": "This very pair wasn't compared. In the check's Al₂O₃ on GaN, the insulator's conduction edge over the channel's valence edge is 0.13 eV above the median of 3 series of measurements (whose values span 0.8 eV), and the barrier for holes is within 0.1 eV of the median of 2 series of measurements (whose values span 0.8 eV). In the check's Al₀.₆₄Ti₀.₃₆O₁.₆₈ on GaN, the insulator's conduction edge over the channel's valence edge is 1.55 eV above one group's measured value, and the barrier for holes is 0.66 eV above one group's measured value. This design may miss by another amount.", "quench_ps": 13.8, "partly_crystallised": false, "strongest_bragg_peak_of_the_cations": 0.291, "barriers_ev": {"electrons": 1.984, "holes": 1.212}, "r2scan_gap_at_one_k_point_ev": 2.249, "largest_force_left_ev_angstrom": 0.143, "structure_from_learned_potential": {"lattice_angstrom": [[9.567, 5.524, 0.0], [-9.567, 5.524, 0.0], [0.0, 0.0, 48.228]], "sites_fractional": [["Ga", 0.0053, 0.4983, 0.5807], ["Ga", 0.1699, 0.8309, 0.5799], ["Ga", 0.0031, 0.9984, 0.5849], ["Ga", 0.1678, 0.3287, 0.5827], ["Ga", 0.3412, 0.6712, 0.5837], ["Ga", 0.3372, 0.1691, 0.5798], ["Ga", 0.5068, 0.5038, 0.5827], ["Ga", 0.6723, 0.8346, 0.5825], ["Ga", 0.5029, 0.0006, 0.5803], ["Ga", 0.6714, 0.3369, 0.5798], ["Ga", 0.84, 0.6626, 0.5811], ["Ga", 0.83, 0.1615, 0.5822], ["N", 0.173, 0.6649, 0.5682], ["N", 0.3364, 0.0006, 0.5675], ["N", 0.1676, 0.1635, 0.5685], ["N", 0.3373, 0.5004, 0.5701], ["N", 0.5059, 0.8352, 0.5687], ["N", 0.5044, 0.3377, 0.5683], ["N", 0.6733, 0.667, 0.5688], ["N", 0.8381, 0.9997, 0.5692], ["N", 0.6677, 0.168, 0.5678], ["N", 0.8388, 0.4994, 0.5672], ["N", 0.0022, 0.8321, 0.5689], ["N", 0.0002, 0.3281, 0.5691], ["Ga", 0.1679, 0.6662, 0.5279], ["Ga", 0.3338, 0.0001, 0.5273], ["Ga", 0.1657, 0.1658, 0.5282], ["Ga", 0.3336, 0.5001, 0.5289], ["Ga", 0.5006, 0.833, 0.5281], ["Ga", 0.5005, 0.3344, 0.5277], ["Ga", 0.6674, 0.6667, 0.5282], ["Ga", 0.8344, 0.9999, 0.5286], ["Ga", 0.6671, 0.1667, 0.5275], ["Ga", 0.8344, 0.5004, 0.5272], ["Ga", 0.0, 0.8339, 0.5282], ["Ga", 1.0, 0.3322, 0.5283], ["N", 0.0, 0.5, 0.5147], ["N", 0.1667, 0.8333, 0.5147], ["N", 0.0, 0.0, 0.5147], ["N", 0.1667, 0.3333, 0.5147], ["N", 0.3333, 0.6667, 0.5147], ["N", 0.3333, 0.1667, 0.5147], ["N", 0.5, 0.5, 0.5147], ["N", 0.6667, 0.8333, 0.5147], ["N", 0.5, 0.0, 0.5147], ["N", 0.6667, 0.3333, 0.5147], ["N", 0.8333, 0.6667, 0.5147], ["N", 0.8333, 0.1667, 0.5147], ["Ga", 0.0, 0.5, 0.4741], ["Ga", 0.1667, 0.8333, 0.4741], ["Ga", 0.0, 0.0, 0.4741], ["Ga", 0.1667, 0.3333, 0.4741], ["Ga", 0.3333, 0.6667, 0.4741], ["Ga", 0.3333, 0.1667, 0.4741], ["Ga", 0.5, 0.5, 0.4741], ["Ga", 0.6667, 0.8333, 0.4741], ["Ga", 0.5, 0.0, 0.4741], ["Ga", 0.6667, 0.3333, 0.4741], ["Ga", 0.8333, 0.6667, 0.4741], ["Ga", 0.8333, 0.1667, 0.4741], ["N", 0.1667, 0.6667, 0.4608], ["N", 0.3333, 1.0, 0.4608], ["N", 0.1667, 0.1667, 0.4608], ["N", 0.3333, 0.5, 0.4608], ["N", 0.5, 0.8333, 0.4608], ["N", 0.5, 0.3333, 0.4608], ["N", 0.6667, 0.6667, 0.4608], ["N", 0.8333, 1.0, 0.4608], ["N", 0.6667, 0.1667, 0.4608], ["N", 0.8333, 0.5, 0.4608], ["N", 0.0, 0.8333, 0.4608], ["N", 1.0, 0.3333, 0.4608], ["Ga", 0.1667, 0.6667, 0.4202], ["Ga", 0.3333, 1.0, 0.4202], ["Ga", 0.1667, 0.1667, 0.4202], ["Ga", 0.3333, 0.5, 0.4202], ["Ga", 0.5, 0.8333, 0.4202], ["Ga", 0.5, 0.3333, 0.4202], ["Ga", 0.6667, 0.6667, 0.4202], ["Ga", 0.8333, 1.0, 0.4202], ["Ga", 0.6667, 0.1667, 0.4202], ["Ga", 0.8333, 0.5, 0.4202], ["Ga", 0.0, 0.8333, 0.4202], ["Ga", 1.0, 0.3333, 0.4202], ["N", 0.0, 0.5, 0.4069], ["N", 0.1667, 0.8333, 0.4069], ["N", 0.0, 0.0, 0.4069], ["N", 0.1667, 0.3333, 0.4069], ["N", 0.3333, 0.6667, 0.4069], ["N", 0.3333, 0.1667, 0.4069], ["N", 0.5, 0.5, 0.4069], ["N", 0.6667, 0.8333, 0.4069], ["N", 0.5, 0.0, 0.4069], ["N", 0.6667, 0.3333, 0.4069], ["N", 0.8333, 0.6667, 0.4069], ["N", 0.8333, 0.1667, 0.4069], ["Ga", 0.0, 0.5, 0.3664], ["Ga", 0.1667, 0.8333, 0.3664], ["Ga", 0.0, 0.0, 0.3664], ["Ga", 0.1667, 0.3333, 0.3664], ["Ga", 0.3333, 0.6667, 0.3664], ["Ga", 0.3333, 0.1667, 0.3664], ["Ga", 0.5, 0.5, 0.3664], ["Ga", 0.6667, 0.8333, 0.3664], ["Ga", 0.5, 0.0, 0.3664], ["Ga", 0.6667, 0.3333, 0.3664], ["Ga", 0.8333, 0.6667, 0.3664], ["Ga", 0.8333, 0.1667, 0.3664], ["N", 0.1667, 0.6667, 0.3531], ["N", 0.3333, 1.0, 0.3531], ["N", 0.1667, 0.1667, 0.3531], ["N", 0.3333, 0.5, 0.3531], ["N", 0.5, 0.8333, 0.3531], ["N", 0.5, 0.3333, 0.3531], ["N", 0.6667, 0.6667, 0.3531], ["N", 0.8333, 1.0, 0.3531], ["N", 0.6667, 0.1667, 0.3531], ["N", 0.8333, 0.5, 0.3531], ["N", 0.0, 0.8333, 0.3531], ["N", 1.0, 0.3333, 0.3531], ["H", 0.3333, 1.0, 0.3319], ["H", 0.1667, 0.1667, 0.3319], ["H", 0.3333, 0.5, 0.3319], ["H", 0.5, 0.8333, 0.3319], ["H", 0.6667, 0.6667, 0.3319], ["H", 0.6667, 0.1667, 0.3319], ["H", 0.8333, 0.5, 0.3319], ["H", 0.0, 0.8333, 0.3319], ["H", 1.0, 0.3333, 0.3319], ["Ga", 0.9973, 0.5036, 0.001], ["Ga", 0.1832, 0.8309, 0.0002], ["Ga", 0.0042, 0.0053, 0.9965], ["Ga", 0.1695, 0.3422, 0.0015], ["Ga", 0.3253, 0.6815, 0.9999], ["Ga", 0.3296, 0.1711, 0.9981], ["Ga", 0.5025, 0.5086, 0.9996], ["Ga", 0.6671, 0.835, 1.0], ["Ga", 0.5051, 0.009, 0.9979], ["Ga", 0.6646, 0.3368, 0.0088], ["Ga", 0.8353, 0.6719, 0.9983], ["Ga", 0.8413, 0.1776, 0.9989], ["N", 0.1574, 0.661, 0.0168], ["N", 0.338, 0.0082, 0.0123], ["N", 0.165, 0.1712, 0.0132], ["N", 0.3382, 0.5143, 0.0125], ["N", 0.5018, 0.8407, 0.0124], ["N", 0.4963, 0.3368, 0.0132], ["N", 0.671, 0.671, 0.0138], ["N", 0.8364, 0.006, 0.0113], ["N", 0.6726, 0.1726, 0.0137], ["N", 0.8314, 0.5055, 0.0138], ["N", 0.0093, 0.837, 0.0102], ["N", 0.0003, 0.3389, 0.0144], ["Ga", 0.166, 0.6659, 0.0555], ["Ga", 0.3342, 0.0014, 0.0531], ["Ga", 0.1657, 0.1664, 0.0534], ["Ga", 0.334, 0.5026, 0.0534], ["Ga", 0.5003, 0.834, 0.0532], ["Ga", 0.4965, 0.3334, 0.0546], ["Ga", 0.6675, 0.6672, 0.0538], ["Ga", 0.8346, 0.001, 0.0527], ["Ga", 0.6675, 0.1647, 0.0546], ["Ga", 0.8359, 0.5033, 0.0548], ["Ga", 0.0019, 0.8344, 0.0524], ["Ga", 0.9999, 0.3338, 0.0541], ["N", 0.0, 0.5, 0.0671], ["N", 0.1667, 0.8333, 0.0671], ["N", 0.0, 0.0, 0.0671], ["N", 0.1667, 0.3333, 0.0671], ["N", 0.3333, 0.6667, 0.0671], ["N", 0.3333, 0.1667, 0.0671], ["N", 0.5, 0.5, 0.0671], ["N", 0.6667, 0.8333, 0.0671], ["N", 0.5, 0.0, 0.0671], ["N", 0.6667, 0.3333, 0.0671], ["N", 0.8333, 0.6667, 0.0671], ["N", 0.8333, 0.1667, 0.0671], ["Ga", 0.0, 0.5, 0.1077], ["Ga", 0.1667, 0.8333, 0.1077], ["Ga", 0.0, 0.0, 0.1077], ["Ga", 0.1667, 0.3333, 0.1077], ["Ga", 0.3333, 0.6667, 0.1077], ["Ga", 0.3333, 0.1667, 0.1077], ["Ga", 0.5, 0.5, 0.1077], ["Ga", 0.6667, 0.8333, 0.1077], ["Ga", 0.5, 0.0, 0.1077], ["Ga", 0.6667, 0.3333, 0.1077], ["Ga", 0.8333, 0.6667, 0.1077], ["Ga", 0.8333, 0.1667, 0.1077], ["N", 0.1667, 0.6667, 0.121], ["N", 0.3333, 1.0, 0.121], ["N", 0.1667, 0.1667, 0.121], ["N", 0.3333, 0.5, 0.121], ["N", 0.5, 0.8333, 0.121], ["N", 0.5, 0.3333, 0.121], ["N", 0.6667, 0.6667, 0.121], ["N", 0.8333, 1.0, 0.121], ["N", 0.6667, 0.1667, 0.121], ["N", 0.8333, 0.5, 0.121], ["N", 0.0, 0.8333, 0.121], ["N", 1.0, 0.3333, 0.121], ["Ga", 0.1667, 0.6667, 0.1616], ["Ga", 0.3333, 1.0, 0.1616], ["Ga", 0.1667, 0.1667, 0.1616], ["Ga", 0.3333, 0.5, 0.1616], ["Ga", 0.5, 0.8333, 0.1616], ["Ga", 0.5, 0.3333, 0.1616], ["Ga", 0.6667, 0.6667, 0.1616], ["Ga", 0.8333, 1.0, 0.1616], ["Ga", 0.6667, 0.1667, 0.1616], ["Ga", 0.8333, 0.5, 0.1616], ["Ga", 0.0, 0.8333, 0.1616], ["Ga", 1.0, 0.3333, 0.1616], ["N", 0.0, 0.5, 0.1748], ["N", 0.1667, 0.8333, 0.1748], ["N", 0.0, 0.0, 0.1748], ["N", 0.1667, 0.3333, 0.1748], ["N", 0.3333, 0.6667, 0.1748], ["N", 0.3333, 0.1667, 0.1748], ["N", 0.5, 0.5, 0.1748], ["N", 0.6667, 0.8333, 0.1748], ["N", 0.5, 0.0, 0.1748], ["N", 0.6667, 0.3333, 0.1748], ["N", 0.8333, 0.6667, 0.1748], ["N", 0.8333, 0.1667, 0.1748], ["Ga", 0.0, 0.5, 0.2154], ["Ga", 0.1667, 0.8333, 0.2154], ["Ga", 0.0, 0.0, 0.2154], ["Ga", 0.1667, 0.3333, 0.2154], ["Ga", 0.3333, 0.6667, 0.2154], ["Ga", 0.3333, 0.1667, 0.2154], ["Ga", 0.5, 0.5, 0.2154], ["Ga", 0.6667, 0.8333, 0.2154], ["Ga", 0.5, 0.0, 0.2154], ["Ga", 0.6667, 0.3333, 0.2154], ["Ga", 0.8333, 0.6667, 0.2154], ["Ga", 0.8333, 0.1667, 0.2154], ["N", 0.1667, 0.6667, 0.2287], ["N", 0.3333, 1.0, 0.2287], ["N", 0.1667, 0.1667, 0.2287], ["N", 0.3333, 0.5, 0.2287], ["N", 0.5, 0.8333, 0.2287], ["N", 0.5, 0.3333, 0.2287], ["N", 0.6667, 0.6667, 0.2287], ["N", 0.8333, 1.0, 0.2287], ["N", 0.6667, 0.1667, 0.2287], ["N", 0.8333, 0.5, 0.2287], ["N", 0.0, 0.8333, 0.2287], ["N", 1.0, 0.3333, 0.2287], ["H", 0.3333, 1.0, 0.2498], ["H", 0.1667, 0.1667, 0.2498], ["H", 0.3333, 0.5, 0.2498], ["H", 0.5, 0.8333, 0.2498], ["H", 0.6667, 0.6667, 0.2498], ["H", 0.6667, 0.1667, 0.2498], ["H", 0.8333, 0.5, 0.2498], ["H", 0.0, 0.8333, 0.2498], ["H", 1.0, 0.3333, 0.2498], ["O", 0.3389, 0.7878, 0.6816], ["O", 0.3693, 0.5613, 0.902], ["Al", 0.4459, 0.8701, 0.7881], ["Ca", 0.209, 0.3706, 0.7104], ["Ca", 0.8955, 0.852, 0.7631], ["Ca", 0.9727, 0.2428, 0.6483], ["Ca", 0.3254, 0.4959, 0.6431], ["O", 0.1671, 0.3134, 0.6205], ["Ca", 0.248, 0.0323, 0.8146], ["O", 0.7821, 0.4395, 0.8059], ["Ca", 0.5349, 0.6211, 0.7563], ["Ca", 0.6789, 0.2467, 0.9395], ["Ca", 0.4016, 0.853, 0.8457], ["O", 0.0749, 0.1783, 0.7418], ["O", 0.129, 0.5466, 0.7181], ["O", 0.8135, 0.32, 0.659], ["O", 0.8398, 0.9913, 0.8886], ["O", 0.2024, 0.0432, 0.7192], ["O", 0.9095, 0.045, 0.7876], ["Ca", 0.3731, 0.0077, 0.6961], ["Al", 0.235, 0.9688, 0.748], ["O", 0.7339, 0.3605, 0.8583], ["Al", 0.4704, 0.3018, 0.7561], ["O", 0.5881, 0.7952, 0.8647], ["Al", 0.0565, 0.063, 0.7138], ["O", 0.763, 0.7297, 0.6656], ["O", 0.8591, 0.377, 0.71], ["Ca", 0.5384, 0.8635, 0.6508], ["O", 0.5628, 0.8804, 0.9114], ["O", 0.4252, 0.3941, 0.7329], ["O", 0.0807, 0.4186, 0.9153], ["O", 0.8672, 0.2189, 0.9602], ["Ca", 0.8421, 0.5854, 0.7128], ["Ca", 0.013, 0.2207, 0.8882], ["O", 0.2275, 0.6901, 0.8796], ["O", 0.2185, 0.9095, 0.8551], ["O", 0.3113, 0.1913, 0.9613], ["O", 0.4302, 0.996, 0.8077], ["O", 0.6528, 0.6708, 0.912], ["O", 0.2091, 0.9441, 0.9274], ["O", 0.559, 0.1527, 0.6641], ["O", 0.3602, 0.6877, 0.6217], ["O", 0.7056, 0.8834, 0.7495], ["O", 0.5052, 0.9434, 0.7541], ["Al", 0.3796, 0.3392, 0.815], ["Al", 0.6739, 0.9752, 0.8817], ["O", 0.1923, 0.8439, 0.6177], ["Ca", 0.6198, 0.206, 0.8179], ["Al", 0.6688, 0.1856, 0.6346], ["O", 0.3038, 0.7127, 0.8009], ["O", 0.5456, 0.0575, 0.9617], ["Al", 0.7454, 0.7978, 0.6975], ["O", 0.5206, 0.5153, 0.9617], ["Ca", 0.0268, 0.7094, 0.9362], ["Al", 0.6946, 0.6757, 0.6324], ["Ca", 0.3887, 0.8992, 0.9339], ["O", 0.0638, 0.3614, 0.783], ["Al", 0.5287, 0.7144, 0.898], ["Ca", 0.1824, 0.1516, 0.6474], ["O", 0.0118, 0.6334, 0.8369], ["Al", 0.2801, 0.7122, 0.7156], ["O", 0.4066, 0.1203, 0.7564], ["Al", 0.7356, 0.5048, 0.7774], ["O", 0.424, 0.7026, 0.7294], ["O", 0.7199, 0.1544, 0.7752], ["O", 0.0005, 0.5037, 0.6185], ["O", 0.0078, 0.9902, 0.6225], ["Al", 0.5825, 0.1342, 0.7515], ["Al", 0.2021, 0.5235, 0.8886], ["Ca", 0.3035, 0.0912, 0.8852], ["Al", 0.3323, 0.0046, 0.6303], ["O", 0.1236, 0.905, 0.7769], ["O", 0.2426, 0.9934, 0.6609], ["Al", 0.0257, 0.3808, 0.9495], ["O", 0.1844, 0.1778, 0.9103], ["O", 0.4121, 0.2372, 0.8397], ["Ca", 0.3243, 0.3852, 0.9354], ["Al", 0.0101, 0.4762, 0.6898], ["O", 0.5358, 0.5201, 0.6221], ["Al", 0.6693, 0.6636, 0.9484], ["O", 0.6372, 0.3992, 0.6905], ["O", 0.0666, 0.1626, 0.6844], ["O", 0.009, 0.0101, 0.958], ["O", 0.6007, 0.8748, 0.801], ["O", 0.899, 0.5884, 0.7582], ["Ca", 0.8324, 0.7812, 0.8808], ["Al", 0.5739, 0.8761, 0.7274], ["Ca", 0.1826, 0.672, 0.6458], ["O", 0.6543, 0.6319, 0.7157], ["Ca", 0.5508, 0.4226, 0.8682], ["Ca", 0.793, 0.0064, 0.937], ["O", 0.2467, 0.8314, 0.7332], ["Al", 0.8288, 0.52, 0.8387], ["O", 0.7837, 0.1364, 0.6197], ["O", 0.9148, 0.8844, 0.7127], ["O", 0.8211, 0.6613, 0.9598], ["O", 0.7579, 0.1719, 0.9035], ["O", 0.9645, 0.5932, 0.6695], ["O", 0.7162, 0.6542, 0.7826], ["Ca", 0.9009, 0.3693, 0.7567], ["Al", 0.7368, 0.9992, 0.7787], ["Ca", 0.2025, 0.4804, 0.8193], ["O", 0.9824, 0.715, 0.8922], ["O", 0.6697, 0.8101, 0.6201], ["O", 0.2122, 0.2272, 0.8004], ["O", 0.4, 0.4144, 0.6771], ["O", 0.2726, 0.776, 0.9712], ["O", 0.6903, 0.346, 0.619], ["Al", 0.0675, 0.2042, 0.7786], ["O", 0.1671, 0.3778, 0.9649], ["Al", 0.8598, 0.4831, 0.6382], ["O", 0.6479, 0.8835, 0.6939], ["Ca", 0.0016, 0.8267, 0.6504], ["Ca", 0.6182, 0.6943, 0.8232], ["Al", 0.6948, 0.2703, 0.6912], ["Ca", 0.0886, 0.6882, 0.7877], ["Ca", 0.515, 0.3349, 0.6478], ["O", 0.8294, 0.6349, 0.6213], ["O", 0.499, 0.3877, 0.7875], ["O", 0.4988, 0.0192, 0.6197], ["O", 0.6034, 0.0604, 0.86], ["Al", 0.1031, 0.7352, 0.8666], ["O", 0.9856, 0.5056, 0.9626], ["O", 0.1363, 0.4027, 0.8617], ["Al", 0.1703, 0.0716, 0.9398], ["O", 0.1244, 0.449, 0.6688], ["O", 0.7367, 0.6078, 0.8488], ["O", 0.6736, 0.8139, 0.9625], ["Al", 0.5289, 0.4633, 0.7026], ["O", 0.4167, 0.4965, 0.8303], ["O", 0.537, 0.2339, 0.8999], ["O", 0.3565, 0.167, 0.6181], ["O", 0.6084, 0.131, 0.7157], ["Al", 0.6623, 0.2156, 0.8802], ["O", 0.6497, 0.3438, 0.754]]}, "structure_after_r2scan": {"lattice_angstrom": [[9.567, 5.524, 0.0], [-9.567, 5.524, 0.0], [0.0, 0.0, 48.228]], "sites_fractional": [["Ga", 0.0011, 0.4961, 0.5809], ["Ga", 0.1664, 0.8288, 0.5802], ["Ga", 0.9999, 0.9964, 0.5851], ["Ga", 0.164, 0.3264, 0.5835], ["Ga", 0.3366, 0.6679, 0.5844], ["Ga", 0.3334, 0.1669, 0.5802], ["Ga", 0.5014, 0.5005, 0.583], ["Ga", 0.6688, 0.8324, 0.5829], ["Ga", 0.4985, 0.9983, 0.5802], ["Ga", 0.6675, 0.3351, 0.5797], ["Ga", 0.8359, 0.6607, 0.5812], ["Ga", 0.8254, 0.159, 0.5821], ["N", 0.1697, 0.6628, 0.5684], ["N", 0.3327, 0.9988, 0.5675], ["N", 0.1645, 0.1621, 0.5688], ["N", 0.3331, 0.4982, 0.5704], ["N", 0.502, 0.8325, 0.5691], ["N", 0.5004, 0.3356, 0.5685], ["N", 0.6689, 0.6645, 0.5691], ["N", 0.8345, 0.9975, 0.5694], ["N", 0.6638, 0.1661, 0.5677], ["N", 0.8352, 0.4976, 0.5673], ["N", 0.9988, 0.83, 0.569], ["N", 0.9969, 0.326, 0.5693], ["Ga", 0.1678, 0.6661, 0.5281], ["Ga", 0.3334, 0.0, 0.5275], ["Ga", 0.1654, 0.1658, 0.5285], ["Ga", 0.3331, 0.4998, 0.5291], ["Ga", 0.5001, 0.8326, 0.5284], ["Ga", 0.4999, 0.3342, 0.5279], ["Ga", 0.6669, 0.6664, 0.5284], ["Ga", 0.834, 0.9995, 0.5288], ["Ga", 0.6667, 0.1665, 0.5275], ["Ga", 0.834, 0.5003, 0.5273], ["Ga", 0.9996, 0.8337, 0.5284], ["Ga", 0.9997, 0.3319, 0.5286], ["N", 0.0, 0.5, 0.5147], ["N", 0.1667, 0.8333, 0.5147], ["N", 0.0, 0.0, 0.5147], ["N", 0.1667, 0.3333, 0.5147], ["N", 0.3333, 0.6667, 0.5147], ["N", 0.3333, 0.1667, 0.5147], ["N", 0.5, 0.5, 0.5147], ["N", 0.6667, 0.8333, 0.5147], ["N", 0.5, 0.0, 0.5147], ["N", 0.6667, 0.3333, 0.5147], ["N", 0.8333, 0.6667, 0.5147], ["N", 0.8333, 0.1667, 0.5147], ["Ga", 0.0, 0.5, 0.4741], ["Ga", 0.1667, 0.8333, 0.4741], ["Ga", 0.0, 0.0, 0.4741], ["Ga", 0.1667, 0.3333, 0.4741], ["Ga", 0.3333, 0.6667, 0.4741], ["Ga", 0.3333, 0.1667, 0.4741], ["Ga", 0.5, 0.5, 0.4741], ["Ga", 0.6667, 0.8333, 0.4741], ["Ga", 0.5, 0.0, 0.4741], ["Ga", 0.6667, 0.3333, 0.4741], ["Ga", 0.8333, 0.6667, 0.4741], ["Ga", 0.8333, 0.1667, 0.4741], ["N", 0.1667, 0.6667, 0.4608], ["N", 0.3333, 1.0, 0.4608], ["N", 0.1667, 0.1667, 0.4608], ["N", 0.3333, 0.5, 0.4608], ["N", 0.5, 0.8333, 0.4608], ["N", 0.5, 0.3333, 0.4608], ["N", 0.6667, 0.6667, 0.4608], ["N", 0.8333, 1.0, 0.4608], ["N", 0.6667, 0.1667, 0.4608], ["N", 0.8333, 0.5, 0.4608], ["N", 0.0, 0.8333, 0.4608], ["N", 1.0, 0.3333, 0.4608], ["Ga", 0.1667, 0.6667, 0.4202], ["Ga", 0.3333, 1.0, 0.4202], ["Ga", 0.1667, 0.1667, 0.4202], ["Ga", 0.3333, 0.5, 0.4202], ["Ga", 0.5, 0.8333, 0.4202], ["Ga", 0.5, 0.3333, 0.4202], ["Ga", 0.6667, 0.6667, 0.4202], ["Ga", 0.8333, 1.0, 0.4202], ["Ga", 0.6667, 0.1667, 0.4202], ["Ga", 0.8333, 0.5, 0.4202], ["Ga", 0.0, 0.8333, 0.4202], ["Ga", 1.0, 0.3333, 0.4202], ["N", 0.0, 0.5, 0.4069], ["N", 0.1667, 0.8333, 0.4069], ["N", 0.0, 0.0, 0.4069], ["N", 0.1667, 0.3333, 0.4069], ["N", 0.3333, 0.6667, 0.4069], ["N", 0.3333, 0.1667, 0.4069], ["N", 0.5, 0.5, 0.4069], ["N", 0.6667, 0.8333, 0.4069], ["N", 0.5, 0.0, 0.4069], ["N", 0.6667, 0.3333, 0.4069], ["N", 0.8333, 0.6667, 0.4069], ["N", 0.8333, 0.1667, 0.4069], ["Ga", 0.0, 0.5, 0.3664], ["Ga", 0.1667, 0.8333, 0.3664], ["Ga", 0.0, 0.0, 0.3664], ["Ga", 0.1667, 0.3333, 0.3664], ["Ga", 0.3333, 0.6667, 0.3664], ["Ga", 0.3333, 0.1667, 0.3664], ["Ga", 0.5, 0.5, 0.3664], ["Ga", 0.6667, 0.8333, 0.3664], ["Ga", 0.5, 0.0, 0.3664], ["Ga", 0.6667, 0.3333, 0.3664], ["Ga", 0.8333, 0.6667, 0.3664], ["Ga", 0.8333, 0.1667, 0.3664], ["N", 0.1667, 0.6667, 0.3531], ["N", 0.3333, 1.0, 0.3531], ["N", 0.1667, 0.1667, 0.3531], ["N", 0.3333, 0.5, 0.3531], ["N", 0.5, 0.8333, 0.3531], ["N", 0.5, 0.3333, 0.3531], ["N", 0.6667, 0.6667, 0.3531], ["N", 0.8333, 1.0, 0.3531], ["N", 0.6667, 0.1667, 0.3531], ["N", 0.8333, 0.5, 0.3531], ["N", 0.0, 0.8333, 0.3531], ["N", 1.0, 0.3333, 0.3531], ["H", 0.3333, 1.0, 0.3319], ["H", 0.1667, 0.1667, 0.3319], ["H", 0.3333, 0.5, 0.3319], ["H", 0.5, 0.8333, 0.3319], ["H", 0.6667, 0.6667, 0.3319], ["H", 0.6667, 0.1667, 0.3319], ["H", 0.8333, 0.5, 0.3319], ["H", 0.0, 0.8333, 0.3319], ["H", 1.0, 0.3333, 0.3319], ["Ga", 0.9971, 0.5015, 0.0003], ["Ga", 0.1827, 0.8288, 0.9999], ["Ga", 0.003, 0.003, 0.9968], ["Ga", 0.1682, 0.3402, 0.0011], ["Ga", 0.3245, 0.6796, 0.9995], ["Ga", 0.3283, 0.1686, 0.9981], ["Ga", 0.5008, 0.5059, 0.9996], ["Ga", 0.6659, 0.8324, 0.9995], ["Ga", 0.5044, 0.007, 0.9976], ["Ga", 0.6645, 0.3357, 0.0083], ["Ga", 0.8343, 0.6699, 0.9981], ["Ga", 0.8404, 0.1752, 0.9984], ["N", 0.1571, 0.6593, 0.0166], ["N", 0.3375, 0.0062, 0.0123], ["N", 0.1643, 0.1699, 0.0132], ["N", 0.3368, 0.5122, 0.0123], ["N", 0.5013, 0.8387, 0.0122], ["N", 0.4956, 0.3347, 0.0131], ["N", 0.67, 0.6688, 0.0137], ["N", 0.835, 0.0036, 0.0113], ["N", 0.6723, 0.1713, 0.0134], ["N", 0.8318, 0.5041, 0.0135], ["N", 0.0087, 0.8351, 0.0102], ["N", 0.9994, 0.337, 0.0141], ["Ga", 0.1658, 0.6657, 0.0553], ["Ga", 0.334, 0.0011, 0.053], ["Ga", 0.1655, 0.1665, 0.0533], ["Ga", 0.3337, 0.5025, 0.0531], ["Ga", 0.5002, 0.8337, 0.053], ["Ga", 0.4965, 0.3332, 0.0543], ["Ga", 0.6674, 0.6671, 0.0536], ["Ga", 0.8342, 0.0007, 0.0526], ["Ga", 0.6676, 0.1646, 0.0543], ["Ga", 0.8359, 0.5033, 0.0545], ["Ga", 0.0019, 0.8341, 0.0522], ["Ga", 0.9998, 0.3337, 0.0539], ["N", 0.0, 0.5, 0.0671], ["N", 0.1667, 0.8333, 0.0671], ["N", 0.0, 0.0, 0.0671], ["N", 0.1667, 0.3333, 0.0671], ["N", 0.3333, 0.6667, 0.0671], ["N", 0.3333, 0.1667, 0.0671], ["N", 0.5, 0.5, 0.0671], ["N", 0.6667, 0.8333, 0.0671], ["N", 0.5, 0.0, 0.0671], ["N", 0.6667, 0.3333, 0.0671], ["N", 0.8333, 0.6667, 0.0671], ["N", 0.8333, 0.1667, 0.0671], ["Ga", 0.0, 0.5, 0.1077], ["Ga", 0.1667, 0.8333, 0.1077], ["Ga", 0.0, 0.0, 0.1077], ["Ga", 0.1667, 0.3333, 0.1077], ["Ga", 0.3333, 0.6667, 0.1077], ["Ga", 0.3333, 0.1667, 0.1077], ["Ga", 0.5, 0.5, 0.1077], ["Ga", 0.6667, 0.8333, 0.1077], ["Ga", 0.5, 0.0, 0.1077], ["Ga", 0.6667, 0.3333, 0.1077], ["Ga", 0.8333, 0.6667, 0.1077], ["Ga", 0.8333, 0.1667, 0.1077], ["N", 0.1667, 0.6667, 0.121], ["N", 0.3333, 1.0, 0.121], ["N", 0.1667, 0.1667, 0.121], ["N", 0.3333, 0.5, 0.121], ["N", 0.5, 0.8333, 0.121], ["N", 0.5, 0.3333, 0.121], ["N", 0.6667, 0.6667, 0.121], ["N", 0.8333, 1.0, 0.121], ["N", 0.6667, 0.1667, 0.121], ["N", 0.8333, 0.5, 0.121], ["N", 0.0, 0.8333, 0.121], ["N", 1.0, 0.3333, 0.121], ["Ga", 0.1667, 0.6667, 0.1616], ["Ga", 0.3333, 1.0, 0.1616], ["Ga", 0.1667, 0.1667, 0.1616], ["Ga", 0.3333, 0.5, 0.1616], ["Ga", 0.5, 0.8333, 0.1616], ["Ga", 0.5, 0.3333, 0.1616], ["Ga", 0.6667, 0.6667, 0.1616], ["Ga", 0.8333, 1.0, 0.1616], ["Ga", 0.6667, 0.1667, 0.1616], ["Ga", 0.8333, 0.5, 0.1616], ["Ga", 0.0, 0.8333, 0.1616], ["Ga", 1.0, 0.3333, 0.1616], ["N", 0.0, 0.5, 0.1748], ["N", 0.1667, 0.8333, 0.1748], ["N", 0.0, 0.0, 0.1748], ["N", 0.1667, 0.3333, 0.1748], ["N", 0.3333, 0.6667, 0.1748], ["N", 0.3333, 0.1667, 0.1748], ["N", 0.5, 0.5, 0.1748], ["N", 0.6667, 0.8333, 0.1748], ["N", 0.5, 0.0, 0.1748], ["N", 0.6667, 0.3333, 0.1748], ["N", 0.8333, 0.6667, 0.1748], ["N", 0.8333, 0.1667, 0.1748], ["Ga", 0.0, 0.5, 0.2154], ["Ga", 0.1667, 0.8333, 0.2154], ["Ga", 0.0, 0.0, 0.2154], ["Ga", 0.1667, 0.3333, 0.2154], ["Ga", 0.3333, 0.6667, 0.2154], ["Ga", 0.3333, 0.1667, 0.2154], ["Ga", 0.5, 0.5, 0.2154], ["Ga", 0.6667, 0.8333, 0.2154], ["Ga", 0.5, 0.0, 0.2154], ["Ga", 0.6667, 0.3333, 0.2154], ["Ga", 0.8333, 0.6667, 0.2154], ["Ga", 0.8333, 0.1667, 0.2154], ["N", 0.1667, 0.6667, 0.2287], ["N", 0.3333, 1.0, 0.2287], ["N", 0.1667, 0.1667, 0.2287], ["N", 0.3333, 0.5, 0.2287], ["N", 0.5, 0.8333, 0.2287], ["N", 0.5, 0.3333, 0.2287], ["N", 0.6667, 0.6667, 0.2287], ["N", 0.8333, 1.0, 0.2287], ["N", 0.6667, 0.1667, 0.2287], ["N", 0.8333, 0.5, 0.2287], ["N", 0.0, 0.8333, 0.2287], ["N", 1.0, 0.3333, 0.2287], ["H", 0.3333, 1.0, 0.2498], ["H", 0.1667, 0.1667, 0.2498], ["H", 0.3333, 0.5, 0.2498], ["H", 0.5, 0.8333, 0.2498], ["H", 0.6667, 0.6667, 0.2498], ["H", 0.6667, 0.1667, 0.2498], ["H", 0.8333, 0.5, 0.2498], ["H", 0.0, 0.8333, 0.2498], ["H", 1.0, 0.3333, 0.2498], ["O", 0.3115, 0.7731, 0.6851], ["O", 0.3612, 0.5515, 0.9015], ["Al", 0.4183, 0.8515, 0.7865], ["Ca", 0.1799, 0.3496, 0.7129], ["Ca", 0.8629, 0.8228, 0.7624], ["Ca", 0.9613, 0.234, 0.6484], ["Ca", 0.3126, 0.4888, 0.6461], ["O", 0.1613, 0.3106, 0.6213], ["Ca", 0.2359, 0.0267, 0.8134], ["O", 0.781, 0.4338, 0.8035], ["Ca", 0.481, 0.5861, 0.7628], ["Ca", 0.6802, 0.2344, 0.9374], ["Ca", 0.3893, 0.8433, 0.8443], ["O", 0.0496, 0.1502, 0.7426], ["O", 0.1004, 0.5214, 0.7195], ["O", 0.7993, 0.3123, 0.6591], ["O", 0.8357, 0.9775, 0.8877], ["O", 0.168, 0.0077, 0.7175], ["O", 0.8764, 0.0166, 0.7879], ["Ca", 0.3575, 0.9972, 0.697], ["Al", 0.2054, 0.9467, 0.7475], ["O", 0.7173, 0.3405, 0.8555], ["Al", 0.4455, 0.2696, 0.7599], ["O", 0.5832, 0.7779, 0.8645], ["Al", 0.0284, 0.0392, 0.7139], ["O", 0.7439, 0.7086, 0.6664], ["O", 0.8366, 0.3679, 0.7097], ["Ca", 0.5264, 0.8554, 0.6504], ["O", 0.558, 0.8694, 0.911], ["O", 0.4025, 0.371, 0.7382], ["O", 0.0722, 0.4065, 0.9138], ["O", 0.8656, 0.2126, 0.9595], ["Ca", 0.8185, 0.5763, 0.7104], ["Ca", 0.0137, 0.2097, 0.8854], ["O", 0.2175, 0.6805, 0.8788], ["O", 0.2084, 0.9002, 0.8543], ["O", 0.3076, 0.1853, 0.9612], ["O", 0.4148, 0.9849, 0.8058], ["O", 0.6447, 0.6557, 0.9118], ["O", 0.2012, 0.9354, 0.9279], ["O", 0.5434, 0.1445, 0.6633], ["O", 0.3492, 0.6795, 0.6228], ["O", 0.6777, 0.8552, 0.7493], ["O", 0.4782, 0.9152, 0.7516], ["Al", 0.3379, 0.3168, 0.817], ["Al", 0.6691, 0.9618, 0.8811], ["O", 0.1875, 0.8407, 0.6179], ["Ca", 0.6067, 0.2006, 0.8124], ["Al", 0.658, 0.1804, 0.6344], ["O", 0.2741, 0.6992, 0.7991], ["O", 0.5433, 0.053, 0.9613], ["Al", 0.7159, 0.7712, 0.6981], ["O", 0.5154, 0.5102, 0.9617], ["Ca", 0.0219, 0.7044, 0.9351], ["Al", 0.6837, 0.6675, 0.6326], ["Ca", 0.3858, 0.8964, 0.9331], ["O", 0.0313, 0.3345, 0.7812], ["Al", 0.5221, 0.703, 0.8981], ["Ca", 0.175, 0.1479, 0.6493], ["O", 0.9971, 0.6198, 0.8369], ["Al", 0.2491, 0.6887, 0.7183], ["O", 0.3856, 0.0933, 0.7508], ["Al", 0.7284, 0.4959, 0.7754], ["O", 0.3882, 0.6657, 0.7306], ["O", 0.6937, 0.1289, 0.7732], ["O", 0.9912, 0.4996, 0.6185], ["O", 0.0025, 0.9878, 0.6227], ["Al", 0.5576, 0.1032, 0.7492], ["Al", 0.1956, 0.5148, 0.8873], ["Ca", 0.2885, 0.0839, 0.8843], ["Al", 0.3259, 0.002, 0.6309], ["O", 0.0999, 0.8991, 0.7771], ["O", 0.2333, 0.9874, 0.6611], ["Al", 0.0231, 0.3749, 0.9485], ["O", 0.1746, 0.1691, 0.9111], ["O", 0.3628, 0.2514, 0.8492], ["Ca", 0.3191, 0.3784, 0.9348], ["Al", 0.9893, 0.463, 0.6899], ["O", 0.5237, 0.5138, 0.6227], ["Al", 0.6652, 0.6569, 0.9483], ["O", 0.611, 0.3812, 0.6921], ["O", 0.0424, 0.1442, 0.685], ["O", 0.0049, 0.0043, 0.9585], ["O", 0.5685, 0.8477, 0.7997], ["O", 0.8802, 0.5882, 0.7552], ["Ca", 0.8193, 0.7669, 0.8787], ["Al", 0.5408, 0.8337, 0.7274], ["Ca", 0.1696, 0.6666, 0.6468], ["O", 0.6241, 0.6099, 0.7167], ["Ca", 0.552, 0.4048, 0.8729], ["Ca", 0.7987, 0.9998, 0.9358], ["O", 0.2076, 0.7945, 0.7389], ["Al", 0.8155, 0.5055, 0.8372], ["O", 0.7747, 0.1332, 0.6194], ["O", 0.8855, 0.8616, 0.7126], ["O", 0.8174, 0.6557, 0.9598], ["O", 0.7548, 0.1574, 0.9011], ["O", 0.9488, 0.5835, 0.6693], ["O", 0.6777, 0.6187, 0.7828], ["Ca", 0.8758, 0.3508, 0.7555], ["Al", 0.7072, 0.9719, 0.7779], ["Ca", 0.1705, 0.4686, 0.8158], ["O", 0.9723, 0.7069, 0.8915], ["O", 0.6633, 0.8054, 0.6206], ["O", 0.1682, 0.201, 0.8036], ["O", 0.3717, 0.3878, 0.6802], ["O", 0.2722, 0.7734, 0.9709], ["O", 0.6809, 0.3421, 0.6189], ["Al", 0.0342, 0.176, 0.7793], ["O", 0.1645, 0.3741, 0.9643], ["Al", 0.849, 0.4763, 0.638], ["O", 0.6126, 0.8493, 0.6937], ["Ca", 0.9901, 0.8236, 0.6513], ["Ca", 0.5975, 0.6747, 0.8228], ["Al", 0.6759, 0.2589, 0.691], ["Ca", 0.0735, 0.6831, 0.7832], ["Ca", 0.5042, 0.3309, 0.6491], ["O", 0.8209, 0.6315, 0.621], ["O", 0.4387, 0.2701, 0.7958], ["O", 0.491, 0.0143, 0.6193], ["O", 0.5928, 0.0396, 0.8589], ["Al", 0.0924, 0.7253, 0.8658], ["O", 0.9852, 0.5009, 0.962], ["O", 0.1392, 0.3982, 0.8598], ["Al", 0.1653, 0.0647, 0.9401], ["O", 0.1068, 0.4384, 0.6694], ["O", 0.7169, 0.5859, 0.8479], ["O", 0.6724, 0.8095, 0.962], ["Al", 0.4999, 0.4378, 0.7066], ["O", 0.3895, 0.4923, 0.811], ["O", 0.5345, 0.2167, 0.8991], ["O", 0.3489, 0.1637, 0.6185], ["O", 0.5948, 0.1182, 0.7143], ["Al", 0.6549, 0.1966, 0.8779], ["O", 0.6273, 0.3312, 0.7563]]}, "definitions": "The barrier for holes is the channel's valence edge less the insulator's, and that for electrons is the insulator's conduction edge less the channel's. By our own rule, the glass's valence edge passes over one filled level for every 20 anions, which in oxides usually puts it 0.2 to 0.7 eV under the highest, and with nitrogen can put it further. Its conduction edge passes over up to as many empty levels that are spread over fewer than ten atoms.", "run_times": ["r²SCAN and HSE06 on the channel's crystal (4 atoms): 11 s on 16 vCPUs (Intel Xeon).", "melt, quench and vibrations of the glass with PET-MAD, 6 runs (117 atoms): 2,950 to 3,845 s each on 4 vCPUs (AMD EPYC).", "r²SCAN relaxation of the glass in the DFT code, 6 runs (117 atoms): 93 to 807 s each on 16 vCPUs (AMD EPYC, Intel Xeon).", "levels of the glass in the DFT code, once with HSE06 and twice with dielectric-dependent PBE0, 6 runs (117 atoms): 237 to 385 s each on 16 vCPUs (AMD EPYC, Intel Xeon).", "melt and quench of the insulator on the channel with PET-MAD, 10 runs (303 atoms): 1,383 to 2,163 s each on 16 vCPUs (AMD EPYC, Intel Xeon).", "r²SCAN relaxation of the stack in the DFT code, 10 runs (393 atoms): 383 to 1,047 s each on 16 vCPUs (AMD EPYC, Intel Xeon)."]}